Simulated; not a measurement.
{"formula": "MgZnSe2", "space_group": "P-4m2", "property": "barrier to an ion's migration", "of": {"ion": "Mg", "charge": 2, "mechanism": "interstitial", "path": "the easiest"}, "method": {"name": "r²SCAN+rVV10 in a supercell, on paths from nudged elastic bands in the learned potential PET-MAD", "program": "The DFT code, with UPET 0.3.1 and ASE 3.30 for the paths", "known_error": "For insulators' own interstitials we have compared only four barriers with measurements, and plain r²SCAN was 0.2 to 0.4 eV too low for F in three fluorites, and 0.06 for Ag in AgBr."}, "notes": ["The barrier is the least energy, above the lowest form of one isolated interstitial, at which the hops that were found join into an endless path. The energy to make the interstitial, its binding to other defects, and zero-point motion are left out.", "The supercell has 64 atoms and repeats every 11.6 Å, with the crystal's lattice held. The interstitial is made by adding Mg²⁺, against a uniform background charge, so no polaron goes with it.", "The potential's own values, the hops' lengths, the neighbours at the saddle and the size corrections come from structures that the learned potential PET-MAD relaxed and DFT didn't. The potential was trained on r²SCAN, and has no notion of charge.", "Each energy has its own size correction, for the strain between the defect and its periodic copies, which the potential finds in a cell of 256 atoms.", "The search follows a limited number of forms and hops, and can miss a lower path.", "Fixed settings of the search for hops, unless a run says otherwise: BFGS relaxes the defect's forms to 0.015 eV/Å or for 150 steps, whichever comes first. A band starts with 5 to 9 images between its ends, and has springs of 1 eV/Å² and the improved tangent. FIRE moves it to 0.3 eV/Å or for 25 steps, and then, with its top image climbing and looser limits for the others, to 0.04 eV/Å or for 80 steps. A band that passes a resting place is split there. A top image that hasn't settled is then moved on its own, by BFGS. A hop is given up if its ends relax to other places, if over 0.12 eV/Å is left on its top image, or if an atom jumps over 2.2 Å between images. In a larger cell BFGS relaxes each form and saddle to 0.01 eV/Å or for 110 steps, with a saddle kept from moving along its band. Any band still running 120 minutes into the search is stopped, and so is any relaxation at 180 minutes.", "Fixed settings of DFT's correction of a hop: it takes up to 10 quasi-Newton steps, which start from the potential's force constants and move no atom over 0.2 Å. They end once the next is predicted to change the energy by under 0.02 eV, or 0.06 after the last that is allowed, and that change is added. A saddle whose first forces reach 0.15 eV/Å (rms) is also tested by a step off it, if any step is left.", "The remaining notes are on the crystal's structure and ground state.", "The gap in r²SCAN+rVV10 is typically 20 to 30% too narrow, by our tests."], "caution": "Some of these results are doubtful; see the notes after them.", "values": {"barrier_eV": 0.65, "path_crosses_the_crystal": "in the ab plane", "hops_calculated_in_DFT": [{"between": "form C and form C", "atoms_move_by_Å": [2.55, 2.55], "saddle_above_the_lowest_form_eV": 0.65}, {"between": "form C and form C", "atoms_move_by_Å": [2.55, 2.55], "saddle_above_the_lowest_form_eV": 0.75}], "energy_above_the_lowest_form_eV": {"form A": 0.0, "form B": 0.22}, "neighbours_of_the_ion_that_moves_farthest": {"at_the_limiting_saddle": "3 Se at 2.46 to 2.62 Å and 2 Zn at 3.02 to 3.11 Å", "nearest_other_atom_there": "Mg at 3.19 Å", "nearest_Se_there_had_they_not_moved": "2.32 to 2.68 Å"}, "size_correction_in_the_barrier_eV": -0.06, "by_the_learned_potential_alone": {"barrier_eV": 0.73, "energies_along_the_limiting_hop_without_size_correction_eV": [0.36, 0.55, 0.76, 0.79, 0.79, 0.8, 0.78, 0.56, 0.36], "limiting_hop_bows_by_Å": 0.0}}, "structure": {"cell": {"a": 4.08, "c": 5.817}, "sites": [["Mg", "1a", 0, 0, 0], ["Zn", "1c", 0.5, 0.5, 0.5], ["Se", "2g", 0, 0.5, 0.2629]], "relaxed_in": "r²SCAN+rVV10", "starting_structure": "an ordered model of a disordered alloy, made by putting other elements into a structure from the Materials Project or the Crystallography Open Database and relaxing it with the learned potential PET-OMat"}, "ground_state": {"method": "r²SCAN+rVV10", "program": "dft", "energy_above_hull_meV_per_atom": 30, "magnetic_order": "none"}, "notes_on_the_results": {"notes": ["As the potential relaxes it, without DFT, the interstitial can rest in several forms. Form A is at (0.00, 0.00, 0.50), with 4 Se at 2.48 Å and 4 Zn at 3.07 Å. Form B, which is 0.11 eV higher, is at (0.50, 0.50, 0.00), with 4 Se at 2.53 Å and 2 Zn at 3.04 Å. Form C, which is 0.34 eV higher, is at (0.50, 0.00, 0.26), with 6 Se at 2.72 to 2.89 Å and 2 Zn at 2.75 Å.", "For the lowest interstitial, the limiting saddle, the other form and the other saddle, DFT's energy is that of a structure which the potential relaxed and DFT didn't, since DFT's forces on it were already small.", "On the potential's interstitial and saddle, r²SCAN+rVV10 found forces of 0.05 eV/Å (rms), so small that the energy to be gained by relaxing was only estimated.", "Joining hops into one network in all three directions takes 0.85 eV, by a calculation that rests partly on structures which only the potential relaxed.", "In the supercell the potential has 0.80 eV for the saddle that limits its own easiest path, and on the same structures, with no atom moved, a second potential, PET-OMat, has 0.54 eV.", "The remaining notes are on the crystal's structure and ground state.", "Another structure of this formula, one from Alexandria in space group Pna2_1, lies 6 meV per atom below the crystal."]}, "run_times": {"this_property": ["The learned potential PET-MAD, relaxations and nudged elastic bands for an interstitial's hops (65 atoms, at least 4 paths, minima and saddles relaxed again with 257 atoms): 1.9 min on 16 vCPUs (AMD EPYC).", "The learned potential PET-MAD, finite-difference Hessian to precondition DFT's steps, 4 runs (65 atoms): 37 to 49 s each on 4 vCPUs, summing to 2.8 min.", "r²SCAN+rVV10 single point, 4 runs (65 atoms, 1 k-point, charged cell): 24 to 32 s each on 4 vCPUs (AMD EPYC), summing to 2.0 min.", "Together these used 50 vCPU-minutes."]}}